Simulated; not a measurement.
{"formula": "Ca4LaSe5", "space_group": "I4/mmm", "property": "optical response and colour of a metal", "method": {"name": "r²SCAN+rVV10", "program": "dft", "known_error": "In our tests on 21 metals, its reflectance near 633 nm missed the measured one by 4 percentage points in the median, but by 19 to 28 in copper, TiN and AuAl₂, and in an earlier test by 38 in VN."}, "notes": ["The spectrum is that of independent particles, without local fields or spin–orbit coupling. The free electrons' damping isn't calculated, but taken as 0.1 eV. The transitions between bands are smeared by 0.1 eV, and their lifetimes, which would smooth peaks and dips, are left out.", "A reflectance is a flat surface's at normal incidence, and the colour is that of its mirror reflection in daylight. They and ε are means over polarisations. The film is free-standing and has that mean ε, and the sunlight is AM1.5G. The sphere is far smaller than the wavelength, and a value for a range is a mean over photon energy.", "r²SCAN+rVV10 misplaces the f levels of La, so the transitions from or to them are unreliable.", "The lowest plasmon is taken as the first energy at which ε₁ rises through zero with an ε₂ under 2, or under 5 if that zero is sharp. The strongest peak of energy loss can lie far higher."], "values": {"unscreened_plasma_energy_of_free_electrons_eV": 2.4, "least_unscreened_plasma_energy_over_polarisations_eV": 0.73, "polarisation_of_plasmon_and_onset": "across c", "lowest_plasmon_eV": 1.19, "interband_onset_eV": 3.37, "width_of_clear_window_above_plasmon_eV": 2.18, "reflectance_percent": {"450 nm": 16, "550 nm": 13, "633 nm": 11, "650 nm": 11}, "permittivity_at_633_nm": {"ε1": 3.7, "ε2": 1.0}, "interband_ε2": {"0.5 eV": 0.08, "0.75 eV": 6.7, "1 eV": 4.1, "1.25 eV": 1.3, "1.5 eV": 0.92, "2 eV": 0.89, "3 eV": 0.25, "5 eV": 6.7}, "colour_CIELAB": {"L*": 42, "a*": -1, "b*": -8, "C*": 8}, "sunlight_absorbed_by_an_opaque_piece_percent": 75, "daylight_through_a_10_nm_film_percent": 90, "width_of_hyperbolic_range_eV": 0.47, "absorption_of_a_small_sphere_in_water_um2_per_um3": {"400 to 700 nm": 2.4, "700 to 1350 nm": 14}, "mean_interband_ε2_from_800_to_2500_nm": 3.1}, "structure": {"cell": {"a": 4.207, "c": 29.778}, "sites": [["Ca", "4e", 0, 0, 0.201], ["Ca", "4e", 0, 0, 0.3986], ["La", "2a", 0, 0, 0], ["Se", "2b", 0, 0, 0.5], ["Se", "4e", 0, 0, 0.1021], ["Se", "4e", 0, 0, 0.2998]], "relaxed_in": "r²SCAN+rVV10", "starting_structure": "a calculated one from the Alexandria database"}, "ground_state": {"method": "r²SCAN+rVV10", "program": "dft", "energy_above_hull_meV_per_atom": 26, "magnetic_order": "none"}, "notes_on_the_results": {"notes": ["The free electrons' plasma energy is 2.40 eV (2.9 across c and 0.7 along c). The plasmon is given for light polarised across c, where the crystal conducts best. With the transitions between bands, the lowest plasmon lies at 1.19 eV, where that polarisation's ε₁ rises through zero and ε₂, with the free electrons' part, is 0.58. By axis, the lowest plasmons are: 1.19 eV across c and none under 8 eV (a zero at 0.18 eV is too damped) along c.", "Up to 8 eV, the mean ε₂ of the transitions between bands has local peaks of 11 at 0.8 eV and 8.0 at 5.4 eV. For light polarised across c, the ε₂ of the transitions between bands first reaches 1 at 3.37 eV. It stays under 1 from the plasmon up to 3.37 eV, which is a clear window of 2.18 eV.", "Between 0.5 and 5 eV, a small sphere of it in water absorbs with its most prominent peak at 0.95 eV, where its cross-section for each volume is 66 μm² per μm³ and ε is −3.5 + 1.1i for the polarisation that absorbs most. The sphere's plasmon needs ε₁ near −3.5 and a small ε₂.", "From 0.3 eV, the lowest energy that is looked at, to 0.77 eV the crystal is hyperbolic: ε₁ is negative for one polarisation and positive for another, and in both larger in size than ε₂. The loss matters least at 0.67 eV, where ε is −13 + 2.8i across c and 26 + 4.9i along c. Its upper end is set by the positive ε₁, and just beyond it ε is 23 + 26i along c."]}, "run_times": {"this_property": ["r²SCAN+rVV10 single point with independent-particle optics (10 atoms, 200 k-points, 172 bands, k·p interpolation between the k-points): 2.0 min on 4 vCPUs (AMD EPYC)."]}}